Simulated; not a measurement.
{"property": "binding energies and charge levels of a defect pair", "host": "germanium", "formula": "Ge", "space_group": "Fd-3m", "defect": "B on a site of Ge next to Ga on a site of Ge", "symbol": "B_Ge–Ga_Ge", "method": "The defects' values and the gaps are calculated by DFT, and not measured. The main ones are the hybrid HSE06's, with r²SCAN's beside them where those were obtained. The program is the DFT code, a plane-wave PAW code, at 420 eV, with one mean-value k-point in each supercell. In every functional the cell is held at r²SCAN's lattice, and the host's sites and the distances between them are r²SCAN's. At each charge r²SCAN relaxed many starts in the small cell (sites, bonds made or broken, spins and random moves), and the best of those in the main cell. HSE06 then relaxed the best few at the charges that might be stable, with further starts where a carrier might settle on one atom. In the main cell the lowest states' energies add r²SCAN's change from that k-point to a 2×2×2 mesh. Charged cells have Kumagai and Oba's correction (Phys. Rev. B 89, 195205), by our own code, with the static permittivity. Band edges are the perfect crystal's in the same functional, a hybrid's from a coarse mesh plus r²SCAN's change to a fine one, and they aren't shifted to the measured gap. As a check of the size, r²SCAN's lowest structures were relaxed again in the large cell. There is no spin–orbit coupling, dispersion term or vibrational energy. Each run's spin is collinear and fixed. Open shells with no net spin were tried only on dangling bonds in a covalent crystal, or where some moments had turned over by themselves. Holes on separate anions were mostly tried only with parallel spins, so their net spin is undecided.", "known_error": "Against 60 measured levels of pairs, most of them in Si and none a deep one in an oxide, this method's HSE06 missed by 0.09 eV on average and by at most 0.42, so close levels or spins may be in the wrong order, and 14 of the 60 came out metastable or at or beyond a band's edge. Against 18 measured binding energies HSE06 missed by 0.21 eV on average and by at most 0.74, nearly always binding too strongly. Other functionals' values weren't checked against measurements. Levels in wide-gap oxides and nitrides are probably less sure, since they move with the share of exact exchange. The large cell moved about 95% of r²SCAN's levels and bindings by 0.09 eV or less, though it tends to move a layered host's further. Searching 61 defects again, with three times the random moves, found a lower state in HSE06 for 5 of them, by 0.2 to 0.5 eV, and at 7 of 183 stable charges.", "definitions": "The two parts are nearest neighbours of their kinds of site, and an interstitial lies beside its partner or on an atom beside it. A binding energy is the separate parts' energy less the pair's, so it's positive where they attract. At a fixed charge the parts share it in the cheapest way that their counted states allow, which may leave a hole (h⁺) or an electron (e⁻) to the crystal. At a given Fermi level each has its own stable charge, and electrons come and go at that level. A neutral defect is the lowest of its neutral state and its charged ones with their carriers given to the crystal, at the band's edge or self-trapped. Each charge has the lowest sites, shape and spin that were found for it, so a level may join states on unlike sites. Levels are thermodynamic. Stable charges, structures and unlabelled values are HSE06's. A level at or just beyond an edge is of a localised state, and may lie inside the real gap, above all where HSE06's is too narrow. Another functional's values are for the same charges, from its own valence band, and may lie outside its own gap. They're left out where no such state was obtained in it, or its lowest isn't counted. A state isn't counted if a carrier has over 30% of its weight spread on the far half of the atoms, so shallow, hydrogen-like levels are missing, and such a donor or acceptor shows as charged across the gap. Nor is one in which the host breaks down at an extreme charge, by joining its anions with more holes than the parts bring or by further atoms leaving their sites, though most that have a milder charge's shape do count, as do most pairs with v_O at +2. Such states weren't searched in full. A state's energy is its cell's less the perfect cell's, with its electrons exchanged at the valence band's top and no reservoir for its atoms. Its nearest atoms are in Å from its middle. An atom's moment is the spin in its share of the cell, which can be a neighbour's dangling bond's. A small v is a vacancy.", "notes_with_values_in_HSE06_unless_they_name_another_method": [], "band_gap_eV": {"HSE06": 0.75, "r2SCAN": 0.35}, "binding_energies": {"at_fixed_charge": [{"reaction": "B_Ge(-1) + Ga_Ge(-1) → B_Ge–Ga_Ge(-2)", "binding_eV": {"HSE06": -0.3, "r2SCAN": -0.3, "r2SCAN_in_the_large_cell": -0.3}}], "by_fermi_level_in_HSE06": [{"fermi_level": "the valence band's top", "reaction": "B_Ge(-1) + Ga_Ge(-1) → B_Ge–Ga_Ge(-2)", "binding_eV": {"HSE06": -0.3}}, {"fermi_level": "mid-gap", "reaction": "B_Ge(-1) + Ga_Ge(-1) → B_Ge–Ga_Ge(-2)", "binding_eV": {"HSE06": -0.3}}, {"fermi_level": "the conduction band's bottom", "reaction": "B_Ge(-1) + Ga_Ge(-1) → B_Ge–Ga_Ge(-2)", "binding_eV": {"HSE06": -0.3}}], "between_neutral_defects_in_HSE06": {"binding_eV": {"HSE06": -0.3}, "with_their_carriers_in_the_crystal": ["B_Ge–Ga_Ge(-2)", "B_Ge(-1)", "Ga_Ge(-1)"]}, "further_apart_in_r2SCAN": {"charge": -2, "about": "Some pairings beyond nearest neighbours, on the nearest pair's kinds of site, each relaxed once at its spin, with no search. A negative energy means that it's bound more strongly.", "pairings": [{"sites_apart_Å": 4.01, "energy_above_the_nearest_pair_eV": {"r2SCAN": -0.08}}, {"sites_apart_Å": 4.71, "energy_above_the_nearest_pair_eV": {"r2SCAN": -0.09}}, {"sites_apart_Å": 5.68, "energy_above_the_nearest_pair_eV": {"r2SCAN": -0.14}}]}}, "stable_charges_in_HSE06": [-2], "charge_transition_levels": [], "parts_alone": {"B_Ge": {"stable_charges_in_HSE06": [-1], "charge_transition_levels": []}, "Ga_Ge": {"stable_charges_in_HSE06": [-1], "charge_transition_levels": []}}, "states": [{"method": "HSE06, with r²SCAN's change to the finer mesh in its energy", "charge": -2, "stable_for_fermi_levels_eV": [0.0, 0.75], "net_spin_μB": 0, "structure": "One B lies on a 4-fold site of Ge, with 3 Ge at 2.12 to 2.13 Å and 1 Ga at 2.13 Å. One Ga lies 0.38 Å from a 4-fold site of Ge, with 1 B at 2.13 Å and 3 Ge at 2.49 Å. Those two atoms are 2.13 Å apart.", "energy_eV": {"HSE06": 4653.91}, "of_which_Kumagai_Oba_correction_eV": 0.358, "nearest_atoms": ["B 0.62 -0.61 0.61", "Ga -0.62 0.61 -0.61", "Ge 1.83 0.64 1.83", "Ge 1.83 -1.83 -0.64", "Ge -0.64 -1.82 1.82", "Ge -2.17 2.18 0.54", "Ge -2.17 -0.54 -2.18", "Ge 0.53 2.17 -2.17"]}], "search": {"charges_tried": [-4, -3, -2, -1, 0], "r2SCAN_relaxations_in_the_small_cell": 128, "r2SCAN_relaxations_in_the_main_cell": 5, "HSE06_relaxations": 1}, "host_crystal": {"lattice": "relaxed in r²SCAN", "primitive_cell_Å": ["0.0000 2.8377 -2.8377", "-2.8373 -2.8377 0.0000", "0.0000 2.8377 2.8377"], "atoms_Å": ["Ge -2.1280 0.7094 -2.1283", "Ge -0.7093 2.1283 2.1283"], "static_permittivity_in_r2SCAN_xx_yy_zz": [17.6, 17.6, 17.6], "supercells": {"small": {"atoms": 64, "nearest_image_Å": 11.3}, "main": {"atoms": 216, "nearest_image_Å": 17.0, "matrix": [[3, 6, 3], [3, 0, 3], [3, 0, -3]], "k_point": [0.23, -0.23, -0.25]}, "large": {"atoms": 440, "nearest_image_Å": 23.7}}}, "run_times": ["search of many r²SCAN relaxations, four at a time, in the small cell, 9 runs (64 atoms): 505 to 1,385 s each on 16 vCPUs (AMD EPYC).", "r²SCAN relaxation, in the main cell: 79 s on 32 vCPUs (AMD EPYC).", "r²SCAN relaxation, in the main cell, 8 runs: 6 to 10 s each on one H100.", "HSE06 band edges, in the primitive cell (2 atoms): 10 s on 32 vCPUs (AMD EPYC).", "r²SCAN band edges, in the primitive cell, 2 runs (2 atoms): 6 to 20 s each on 32 vCPUs (AMD EPYC).", "HSE06 relaxation, in the main cell, 2 runs: 16 to 19 s each on one H100.", "r²SCAN single point, in the main cell on 2×2×2 k-points: 239 s on 32 vCPUs (AMD EPYC).", "r²SCAN single point, in the main cell on 2×2×2 k-points, 5 runs: 10 to 11 s each on one H100.", "r²SCAN single point, in the main cell: 5 s on one H100.", "r²SCAN relaxation, in the large cell, 2 runs: 14 to 17 s each on one H100."]}